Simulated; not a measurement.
{"formula": "Ba2TiSnO6", "space_group": "Fm-3m", "property": "band gap under pressure", "method": {"name": "r²SCAN, from cells of slightly less and more volume with the shape and atoms relaxed, at 0 K", "program": "dft", "known_error": "In our tests of r²SCAN on nine mostly stiff crystals without moments, the gap's dE/d ln V was on average 1.0 eV from the measured one and its dE/dP 7 meV per GPa, though a soft crystal's error per GPa can be many times that."}, "notes": ["The slopes leave out spin–orbit coupling, which can change them.", "The remaining notes are on the crystal's structure and ground state.", "In a wide-gap oxide of Ti, V, Nb, Ta, Mo or W, the gap in r²SCAN is typically 0 to 15% below the measured edge of absorption, by our tests."], "caution": "Some of these results are doubtful; see the notes after them.", "structure": {"cell": {"a": 8.124}, "sites": [["Ba", "8c", 0.25, 0.25, 0.25], ["Ti", "4a", 0, 0, 0], ["Sn", "4b", 0.5, 0.5, 0.5], ["O", "24e", 0.2441, 0, 0]], "relaxed_in": "r²SCAN", "starting_structure": "a calculated one from the Alexandria database"}, "values": {"gap_slope_with_pressure_meV_per_GPa": null, "gap_slope_with_log_volume_eV": null, "least_direct_gap_slope_with_log_volume_eV": null, "hydrostatic_bulk_modulus_GPa": 169}, "ground_state": {"method": "r²SCAN", "program": "dft", "energy_above_hull_meV_per_atom": 0, "band_gap_eV": 3.41, "band_gap_with_spin_orbit_eV": 3.41, "magnetic_order": "none"}, "notes_on_the_results": {"notes": ["With 2% less and more volume (steps of 0.02 in ln V), and the shape and atoms relaxed, the pressure changes by +3.54 and −3.23 GPa, which is a bulk modulus of 169 GPa.", "The r²SCAN gap changes by +93 meV when squeezed and by −154 meV when stretched. Those make no single slope. The squeezed side alone gives a dE/d ln V of −4.63 eV and the stretched side −7.70, and neither counts as a result.", "The least direct gap changes by +93 meV when squeezed and by −155 meV when stretched. Those make no single slope. The squeezed side alone gives a dE/d ln V of −4.67 eV and the stretched side −7.75, and neither counts as a result."]}, "run_times": {"this_property": ["r²SCAN relaxation in a fixed cell, 3 runs (10 atoms, 7×7×7 k-mesh): from 9 s (1 step) to 11 s (2 steps) on 4 vCPUs (AMD EPYC), summing to 30 s.", "r²SCAN single point with band energies, 3 runs (10 atoms, 4×4×4 k-mesh, bands at 23 k-points): 7 to 8 s each on 4 vCPUs (AMD EPYC), summing to 23 s.", "Together these used 3.5 vCPU-minutes."]}}